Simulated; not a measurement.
{"formula": "ScMg8", "space_group": "I4/mmm", "property": "relaxed structure and formation energy", "method": {"name": "r²SCAN", "program": "dft", "known_error": "On alloys and other crystals with few anions or none in our tests, it missed measured formation enthalpies by 0.05 eV per atom and volumes by 1.5% on average. Its competing phases and elements may have used any of our builds. Put on one zero, their energies agreed within 0.13 meV per atom in nine of ten, but about one magnetic run in fifty ended in another state."}, "notes": ["A learned potential took the relaxation's first steps, and DFT finished it. No distortion of lower symmetry was looked for, except any that an order of spins or orbitals brings, so the crystal may be unstable against one.", "The hull is built from a list of measured and predicted phases of these elements, in the same method. Most of those were relaxed by a learned potential and then loosely by DFT, which in a few left the potential's cell as it was.", "In our tests the cohesive energies of 22 transition metals missed by 0.4 eV per atom on average, and a compound carries its elements' errors in proportion.", "The states at the Fermi level are averaged over about 0.1 eV.", "A label such as Mg1 counts that element's sites, in the structure's order.", "The formation energy is relative to hcp Sc (ferromagnetic in r²SCAN, unlike the real metal; the moments lower that metal by about 40 meV per Sc atom) and hcp Mg.", "Our list of phases has no other structure of this formula, so none was compared."], "caution": "Some of these results are doubtful; see the notes after them.", "structure": {"cell": {"a": 9.393, "c": 4.642}, "sites": [["Sc", "2a", 0, 0, 0], ["Mg", "8h", 0.3323, 0.3323, 0], ["Mg", "8i", 0.3347, 0, 0]], "relaxed_in": "r²SCAN", "before_relaxation": {"source": "a calculated one from the Alexandria database", "space_group": "I4/mmm", "cell": {"a": 10.611, "c": 3.665}, "sites": [["Sc", "2a", 0, 0, 0], ["Mg", "8h", 0.3328, 0.3328, 0], ["Mg", "8i", 0.33, 0, 0]]}}, "values": {"formation_energy_eV_per_atom": -0.005, "energy_above_hull_meV_per_atom": 10, "cohesive_energy_eV_per_atom": 1.97, "band_gap_eV": 0.0, "states_at_fermi_level_per_eV_per_atom": 0.49, "unenhanced_sommerfeld_coefficient_mJ_per_K2_per_mol_of_atoms": 1.16, "density_g_per_cm3": 1.94, "volume_Å3_per_atom": 22.75, "magnetic_order": "none", "dimensions_of_bonding": 3, "is_polar": false, "nearest_neighbours_Å": {"Mg–Mg": 3.11, "Sc–Mg": 3.14}, "neighbours": {"Sc": "12 Mg (4 at 3.14 and 8 at 3.22 Å) [cuboctahedron]", "Mg1": "10 Mg at 3.12 to 3.21 Å and 2 Sc at 3.22 Å [cuboctahedron]", "Mg2": "11 Mg at 3.11 to 3.21 Å and 1 Sc at 3.14 Å [cuboctahedron]"}, "lowest_mixture_of_other_formulas": [{"formula": "ScMg7", "space_group": "I4/mmm", "share_of_atoms": 0.889, "formation_energy_eV_per_atom": -0.017, "structure_is_from": "Alexandria"}, {"formula": "Mg", "share_of_atoms": 0.111}], "energy_above_that_mixture_meV_per_atom": 10}, "notes_on_the_results": {"notes": ["The crystal's relaxation moved far from the starting structure.", "The relaxed crystal is itself among the listed phases, one from Alexandria.", "No lower state came from starting with parallel or opposed spins."]}, "run_times": {"relaxation_and_ground_state": ["The learned potential PET-MAD, first guess at the structure, which DFT may not use (9 atoms): 9 s on 4 vCPUs (AMD EPYC).", "r²SCAN single point, 7 runs: from 7 s (9 atoms, 160 k-points, light settings) to 15 s (18 atoms, 80 k-points, spin-polarised, light settings) on 4 vCPUs (AMD EPYC), summing to 75 s.", "r²SCAN single point, 2 runs (18 atoms, spin-polarised, light settings): 10 s (80 k-points) and 11 s (96 k-points) on 16 vCPUs (AMD EPYC).", "r²SCAN relaxation, 2 runs (9 atoms, 180 k-points): 12 s (2 steps) and 26 s (11 steps) on 4 vCPUs (AMD EPYC).", "r²SCAN relaxation (9 atoms, 648 k-points, 9 steps): 14 s on 16 vCPUs (AMD EPYC).", "r²SCAN single point with band energies (9 atoms, 320 k-points, bands at 129 k-points): 7 s on 16 vCPUs (AMD EPYC).", "Together these used 19 vCPU-minutes."]}}